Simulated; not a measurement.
{"formula": "NaAg2", "space_group": "Fd-3m", "property": "electric field gradients and quadrupole couplings", "method": {"name": "r²SCAN", "program": "dft", "known_error": "In our tests on 74 crystals, 83 quadrupole couplings of various elements lay typically 10% from the measured ones, and within 25% four times in five, though small ones can be far off."}, "notes": ["The gradients are for atoms at rest. Vzz is the tensor's principal value of largest size."], "caution": "The crystal's structure or ground state is in some doubt; see the notes after the results.", "values": {"sites": {"Na": {"Vzz_1e21_V_per_m2": 0.0}, "Ag": {"Vzz_1e21_V_per_m2": -11.2, "asymmetry": 0.0, "Vzz_axis": "along ⟨111⟩"}}}, "structure": {"origin_choice": 2, "cell": {"a": 7.916}, "sites": [["Na", "8a", 0.125, 0.125, 0.125], ["Ag", "16d", 0.5, 0.5, 0.5]], "relaxed_in": "r²SCAN", "starting_structure": "a measured one from the Crystallography Open Database"}, "ground_state": {"method": "r²SCAN", "program": "dft", "energy_above_hull_meV_per_atom": 0, "magnetic_order": "none"}, "notes_on_the_results": {"notes": ["Among the atoms of Ag, Vzz lies along 4 different directions.", "By Löwdin's projections, Ag's d orbitals hold 9.90 electrons, and dxy + dx²−y² − (dxz + dyz)/2 − dz² is +0.03, with z along the axis of Vzz. These counts move charge from anions to cations, so they compare only between sites with like neighbours, and to about 0.03 electron. A positive imbalance makes Vzz more positive, but uneven p orbitals, which aren't counted, often outweigh it.", "The remaining notes are on the crystal's structure and ground state.", "Learned potentials relaxed some other structures of this formula and put them higher, and DFT didn't calculate them, so one may still be lower."]}, "run_times": {"this_property": ["r²SCAN single point with electric field gradients, 2 runs (6 atoms): 7 s (15×15×15 k-mesh) and 10 s (12×12×12 k-mesh) on 4 vCPUs (AMD EPYC).", "r²SCAN single point (6 atoms, 9×9×9 k-mesh): 7 s on 4 vCPUs (AMD EPYC).", "Together these used 96 vCPU-seconds."]}}